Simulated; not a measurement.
{"formula": "CaZnOS", "space_group": "P6_3mc", "property": "an insulator's gap by GW with its levels iterated, and r²SCAN's screening held", "method": {"name": "evGW₀, starting from the crystal as relaxed in r²SCAN", "program": "VASP 6.6.1; our DFT code", "as_run": ["evGW₀, by VASP on top of our DFT code's G₀W₀, on the structure that r²SCAN relaxed in our DFT code, without spin–orbit coupling or phonons. The levels in G are iterated, while the orbitals and the screening stay r²SCAN's."], "by_quantity": ["band gap, least direct gap: evGW₀"], "in_general": "The quasiparticle levels are put back into the Green's function until they reproduce themselves, while the orbitals and the screening stay r²SCAN's. That suits s and p semiconductors, and fails where r²SCAN's bands are poor. Spin–orbit coupling and phonons are left out. On nine simple solids it missed measured gaps, with phonons' effect removed, by 0.1 eV on average and 0.4 at worst. Our DFT code calculates the first step and VASP the further cycles. Our own scripts extrapolate the first step in plane waves and k-points, add the cycles' change, and interpolate onto denser bands."}, "notes": ["evGW₀, by VASP on top of our DFT code's G₀W₀, on the structure that r²SCAN relaxed in our DFT code, without spin–orbit coupling or phonons. The levels in G are iterated, while the orbitals and the screening stay r²SCAN's."], "structure": {"cell": {"a": 3.75, "c": 11.333}, "sites": [["Ca", "2b", "1/3", "2/3", 0], ["Zn", "2a", 0, 0, 0.229], ["O", "2a", 0, 0, 0.0616], ["S", "2b", "1/3", "2/3", 0.3107]], "relaxed_in": "r²SCAN", "starting_structure": "a calculated one from the Materials Project"}, "values": {"band_gap_by_evGW₀_in_eV": 4.8, "least_direct_gap_by_evGW₀_in_eV": 4.8}, "notes_on_the_results": {"notes": ["Band gap by evGW₀: 4.80 eV, direct, at Γ.", "Between the two edge states r²SCAN gives a gap of 3.39 eV, one step of GW from it gives 4.56 and evGW₀ gives 4.80.", "One step keeps only the share Z of the correction, 0.79 at the top and 0.82 at the bottom, and iterating the levels restores part of the rest.", "Convergence: the first step is our DFT code's, extrapolated in its k-mesh and basis, with a remainder that is fitted to higher cutoffs in small cells. What the cycles add to it is VASP's, on 32 k-points with the screening cut off at 100 eV. The numerical error is about ±0.08 eV, its largest part from the first step's extrapolations."], "on_the_method": {"caveats": ["The numerical error is about ±0.08 eV, its largest part from the first step's extrapolations."], "uncertainty_of_the_calculation": {"band gap": "0.08 eV"}}}, "run_times": {"this_calculation": ["Our DFT code, G₀W₀@r²SCAN quasiparticle energies with their ground state, 6 runs (8 atoms): from 9 s (4 k-points, 347 bands, 100 eV screening cutoff) to 84 s (72 k-points, 347 bands, 100 eV screening cutoff) on 4 vCPUs (Intel Xeon), summing to 3.4 min.", "Our DFT code, r²SCAN single point with band energies (8 atoms, 72 k-points, bands at 14 k-points): 6 s on 4 vCPUs (AMD EPYC)."]}}